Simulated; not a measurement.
{"series": "Si in elemental metals, between the sites", "what_changes": "the host", "about": "These values are gathered from the members' own records, and the series may have further members that aren't given here. A pair of members is compared in the methods that have both. The methods disagree on it if two put it in opposite orders, each by more than any stated margin, and it's otherwise too close to tell if one is within that margin. Signs are counted likewise. A percentage is null where the mean size is within the margin. Agreement between methods doesn't show that they're right.", "quantities": [{"quantity": "the solution energy from the guest's element, in eV", "methods_and_checks": [{"for": ["Ti", "Zr", "Nb", "Hf", "Ta", "β-Ta", "β-W"], "about": "Calculated in the DFT code at 0 K, at r²SCAN's structures, which began from a learned potential's search. The other methods are single points. These solution energies haven't been checked against measurements."}, {"for": ["V"], "about": "The other methods are single points. These solution energies haven't been checked against measurements."}], "members": [{"member": "Ti", "r²SCAN": 0.83, "PBEsol": 0.67, "RPBE": 0.86, "optB86b-vdW": 0.85}, {"member": "V"}, {"member": "Zr", "r²SCAN": 0.22, "PBEsol": 0.23, "RPBE": 0.26, "optB86b-vdW": 0.33}, {"member": "Nb", "r²SCAN": 1.32, "PBEsol": 1.64, "RPBE": 1.51, "optB86b-vdW": 1.71}, {"member": "Hf", "r²SCAN": 0.79, "PBEsol": 0.86, "RPBE": 0.72, "optB86b-vdW": 0.95}, {"member": "Ta", "r²SCAN": 2.22, "PBEsol": 2.53, "RPBE": 2.24, "optB86b-vdW": 2.55}, {"member": "β-Ta", "r²SCAN": 1.16, "PBEsol": 1.01, "RPBE": 1.17, "optB86b-vdW": 1.13}, {"member": "β-W", "r²SCAN": 5.31, "PBEsol": 5.02, "RPBE": 4.96, "optB86b-vdW": 5.03}]}, {"quantity": "the migration barrier as an interstitial, along the easiest direction, in eV", "methods_and_checks": [{"for": ["Ti", "Zr", "Nb", "Hf", "Ta", "β-Ta", "β-W"], "about": "Calculated in the DFT code at 0 K, at r²SCAN's structures, which began from a learned potential's search. The other methods are single points. Fast diffusers' activation energies in Ti and Zr were on average 24% off the measured ones. That misses our mark for the values."}, {"for": ["V"], "about": "The other methods are single points. Fast diffusers' activation energies in Ti and Zr were on average 24% off the measured ones. That misses our mark for the values."}], "members": [{"member": "Ti", "r²SCAN": 0.25, "PBEsol": 0.2, "RPBE": 0.28, "optB86b-vdW": 0.18}, {"member": "V"}, {"member": "Zr", "r²SCAN": 0.62, "PBEsol": 0.4, "RPBE": 0.6, "optB86b-vdW": 0.48}, {"member": "Nb", "r²SCAN": 0.28, "PBEsol": 0.27, "RPBE": 0.28, "optB86b-vdW": 0.28}, {"member": "Hf", "r²SCAN": 1.02, "PBEsol": 0.83, "RPBE": 1.05, "optB86b-vdW": 0.86}, {"member": "Ta", "r²SCAN": 0.44, "PBEsol": 0.42, "RPBE": 0.44, "optB86b-vdW": 0.44}, {"member": "β-Ta", "r²SCAN": 1.2, "PBEsol": 1.23, "RPBE": 1.06, "optB86b-vdW": 1.18}, {"member": "β-W", "r²SCAN": 0.21, "PBEsol": 0.25, "RPBE": 0.23, "optB86b-vdW": 0.25}]}]}